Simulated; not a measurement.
{"subject": "BAs with Se on 1.56% of the As sites (5.7×10²⁰ cm⁻³)", "series": ["Dopants on 1.56% of the As sites of BAs (5.7×10²⁰ cm⁻³)", "Se on As in BAs"], "host": {"name": "BAs", "space_group": "F-43m", "conventional_vectors_ang": {"a": [4.784, 0.0, 0.0], "b": [0.0, 4.784, 0.0], "c": [0.0, 0.0, 4.784]}, "about": "Its lattice was relaxed beforehand in our DFT code, with r²SCAN.", "conduction_edge_at": "0.80 of the way from Γ to X", "valence_edge_at": "Γ"}, "cell": {"about": "One neutral dopant in a periodic cell with the undoped lattice, so the dopants form an ordered array, all of them substitutional, with no pairs, clusters or compensating defects. It doesn't show whether so much can be dissolved, or how much of it would be active in a real sample. In particular, one neutral dopant can't form a negative DX centre by taking another's electron.", "formula": "B64As63Se", "nearest_dopants_apart_ang": 13.5, "vectors_ang": [[0.0, 9.569, 9.569], [9.569, 0.0, 9.569], [9.569, 9.569, 0.0]]}, "structure": {"method": "r²SCAN in VASP 6.6.1 (our patched build), on a k-mesh of 3×3×3, through Γ, with our own optimiser. PBEsol first relaxed 6 starts with no symmetry in a cell of 64 atoms: the dopant on its site, with its neighbours moved out or in, with a bond broken in either of two ways, and shaken. r²SCAN then relaxed the lowest few there, each with the symmetry that it nearly had, and the best once more with no symmetry and a bond stretched. The lowest, and up to three others that might be lower at this concentration, were then relaxed in this cell. A form with less symmetry is taken only if it's lower by about 0.03 eV. In r²SCAN, a dopant whose valence differs from the replaced atom's began with a moment, and unless one is given lost it, or was lower without it. A hybrid's own relaxation, which wasn't run, might trap a carrier that this leaves free.", "site": "As site, beside 4 B", "point_group": "-43m", "keeps_the_site's_symmetry": true, "dopant's_move_ang": 0.0, "bonds_ang": ["B 2.126", "B 2.126", "B 2.126", "B 2.126"], "the_replaced_atom's_bonds_ang": ["B 2.072", "B 2.072", "B 2.072", "B 2.072"], "atoms_near_the_dopant_ang": ["Se 0.000 0.000 0.000", "B 1.228 1.228 -1.228", "B -1.228 -1.228 -1.228", "B 1.228 -1.228 1.228", "B -1.228 1.228 1.228", "As 2.400 2.400 0.010", "As -2.400 -2.400 0.010", "As 2.400 0.010 2.400", "As -0.010 -2.400 2.400", "As -2.400 0.010 -2.400", "As -0.010 2.400 -2.400", "As 0.010 2.400 2.400", "As -2.400 -0.010 2.400", "As -2.400 2.400 -0.010", "As 0.010 -2.400 -2.400", "As 2.400 -0.010 -2.400", "As 2.400 -2.400 -0.010", "B 1.196 -1.196 -3.593", "B 3.593 -1.196 -1.196", "B 1.196 -3.593 -1.196", "B 3.593 1.196 1.196", "B -1.196 -3.593 1.196", "B -1.196 1.196 -3.593", "B 1.196 3.593 1.196", "B -3.593 -1.196 1.196", "B -1.196 -1.196 3.594", "B 1.196 1.196 3.593", "B -1.196 3.593 -1.196", "B -3.593 1.196 -1.196"]}, "lattice_strain": {"method": "r²SCAN in VASP 6.6.1 (our patched build): the doped cell's stress, less the undoped cell's and corrected for the plane waves' cutoff and the forces left on its atoms, over the host's stiffness. This is the strain that would free the cell, to first order, averaged over the dopant's orientations. It includes the free carriers' own effect. The bands below are at the undoped lattice, and the gap's further change is the undoped host's under this strain, in r²SCAN.", "known_error": "Against measured lattices, for 17 dopants in Si, Ge, diamond, GaAs, GaSb and two oxides, the median error in the strain over the dopants' density was 0.25 Å³, or 9%, with every sign right, which passed our check. In those oxides, Nb's in SrTiO₃ was 1% too large, and Sn's in In₂O₃ 37% too small. It has no layered host.", "mean_linear_strain_percent": 0.022, "linear_strain_over_the_dopants'_density_ang3": 0.39, "gap's_further_change_eV": 0.001}, "bands": {"method": "Each method is a self-consistent run in VASP 6.6.1 (our patched build) on the structure above, with a Gaussian smearing of 0.08 eV and no spin–orbit coupling. Our own script unfolds its orbitals by projecting them on the host's Bloch states. A doped cell's band edge is where most of the weight of the host's edge state has gone, so the dopant's own states may lie in the gap beyond it. Where the dopant splits degenerate states, an edge or valley is the mean of those that fold onto one k-point of the cell. Changes are from the same cell with no dopant, and an edge's own shift is against the mean potential at the cores of the host's atoms beyond the dopant's neighbours. A share on an atom is that of the weight within all the atoms' spheres. Carriers count as free where over half of their orbital (or 35%, if that gives a whole number of them) lies on the host's few states nearest the edge, or nearly all on its nearest dozen, and the edge itself holds some. Two filled orbitals that share one such state evenly count as one. The plane waves reach 330 eV, with the PAW files As_GW, B_GW and Se_GW. The undoped host's Fermi surface for that many carriers comes from fine k-meshes of its primitive cell, in the same method, at 0 K, and gives the rigid bands' values. The unfolded band's shift and slope at 2 pairs of k-points then give the values with the dopant, and those with the same carriers in a uniform background in its place. Those points lie away from the array's Bragg planes, on HSE06's surface for the nearest of 0.5, 1, 2 or 3 carriers in the cell. An ordered array also slows an orbital just by mixing in the host's states that it folds nearby, as a random alloy wouldn't. So the slope is divided by that which the same mixture of up to 14 of the nearest would have in the rigid bands. The Fermi level and the edges keep the array's repulsion between those states, except among nearly level ones, whose mean is taken. The optical mass is ne²/ε₀ωp², with ωp unscreened, so a measured plasma edge lies lower by about √ε∞. It has no enhancement by phonons. None of these functionals has the carriers' dynamical screening, which narrows a real doped crystal's gap, and only the hybrid has part of their exchange. The array folds host states near the conduction edge onto each other, and the dopant's self-consistent potential mixes them. The scattering potential is the root-mean-square matrix element between those that first become nearly level, about 0.01 eV from the edge and 0.66 Å⁻¹ apart, times the cell's volume. Where a second band is nearly level at the same wavevector, the mean includes the element with it too, which may be zero by symmetry. In the Born approximation the rate of scattering between them goes as its square. It isn't a mobility, and says nothing of scattering between other states. It's left out where the dopant mixes them strongly with further levels.", "known_error": "The masses missed our check against measured plasma energies: for 10 pairs of host and dopant, HSE06's median error was 32%, and the meta-GGAs' 19 to 34%. In HSE06, Mo in In₂O₃ got no mass, and counts as a miss. P in Ge was within 1%, Sn in In₂O₃ about 10% too light, C in GaAs 45% too heavy, and Nb in SrTiO₃ 65% too light. Two labs' masses for Al in ZnO themselves differ by a factor of 1.8. The rise of the absorption edge, or of the Fermi level over the valence edge, missed our check: for 10 donors in oxides and GaN, HSE06's was always above the measured one, by a median of 0.24 eV, or 82%, and the meta-GGAs' by 0.23 to 0.29 eV. It had the right order in 39 of the 41 pairs of one lab's samples that differ by over 0.05 eV. The gap's narrowing by carriers missed our check: for Si in β-Ga₂O₃ and Zn in GaAs, HSE06 gave only about 12% of that inferred from measurements, and the meta-GGAs about 5%. In our tests on F in ZnO and Al in Si, a cutoff of 620 eV with finer grids moved the meta-GGAs' change of gap, Fermi level and mass by at most 1%. For Al in 54 atoms of Si, a finer k-mesh moved HSE06's by 3%, 1% and under 1%. The array's shape matters. For 147 dopants in two shapes of cell, scaled to one concentration, r²SCAN's change of gap differed by a median of 0.012 eV (28% of it), and for one in ten by over 0.04 eV, or more than its own size. Between two shapes of cell, for 120 donors and acceptors in r²SCAN, the dopant's effect on the Fermi level differed by a median of 0.006 eV (2% of its depth), and for one in ten by over 0.04 eV (9%). Its effect on the mass differed by under 4% of the mass for nine in ten.", "HSE06, a screened hybrid": {"k_mesh": "2×2×2, through Γ", "spin": "It was run without spin.", "outcome": "Each dopant gives 1 free electron to the host's conduction band, or 5.7×10²⁰ cm⁻³.", "undoped_gap_eV": 1.821, "gap_change_eV": -0.039, "conduction_edge": {"shift_eV": -0.075, "weight_kept_percent": 97, "on_the_dopant_percent": 2.9}, "valence_edge": {"shift_eV": -0.035, "weight_kept_percent": 99, "on_the_dopant_percent": 0.6}, "free_electrons": {"with_the_dopant": {"fermi_level_above_the_conduction_edge_eV": 0.184, "fermi_level_above_the_valence_edge_eV": 1.966, "optical_mass_in_electron_masses": 0.334, "unscreened_plasma_energy_eV": 1.54}, "undoped_in_a_uniform_background": {"gap_change_eV": -0.019, "fermi_level_above_the_conduction_edge_eV": 0.206, "optical_mass_in_electron_masses": 0.321, "unscreened_plasma_energy_eV": 1.57}, "undoped_with_rigid_bands": {"fermi_level_above_the_conduction_edge_eV": 0.205, "optical_mass_in_electron_masses": 0.322, "unscreened_plasma_energy_eV": 1.56, "states_at_the_fermi_level_per_eV_cm3": 4.5e+21}}, "band_at_the_fermi_surface": {"slope_over_the_undoped_band's": 0.97, "at_each_pair_of_k_points": [0.95, 0.98], "with_only_the_seven_nearest_put_down_to_the_array": 0.94, "with_the_array's_own_slowing": 0.83, "weight_kept_percent": 81, "on_the_dopant_percent": 5.5, "mostly_in_its_shell": "s", "on_the_replaced_atom_when_undoped_percent": 0.9}, "scattering_potential_for_electrons_eV_ang3": 2.0}, "r²SCAN, a meta-GGA": {"k_mesh": "6×6×6, through Γ", "spin": "It was run without spin.", "outcome": "Each dopant gives 1 free electron to the host's conduction band, or 5.7×10²⁰ cm⁻³.", "undoped_gap_eV": 1.364, "gap_change_eV": -0.026, "conduction_edge": {"shift_eV": -0.061, "weight_kept_percent": 97, "on_the_dopant_percent": 3.0}, "valence_edge": {"shift_eV": -0.036, "weight_kept_percent": 99, "on_the_dopant_percent": 0.6}, "free_electrons": {"with_the_dopant": {"fermi_level_above_the_conduction_edge_eV": 0.178, "fermi_level_above_the_valence_edge_eV": 1.517, "optical_mass_in_electron_masses": 0.343, "unscreened_plasma_energy_eV": 1.52}, "undoped_in_a_uniform_background": {"gap_change_eV": -0.005, "fermi_level_above_the_conduction_edge_eV": 0.199, "optical_mass_in_electron_masses": 0.327, "unscreened_plasma_energy_eV": 1.55}, "undoped_with_rigid_bands": {"fermi_level_above_the_conduction_edge_eV": 0.199, "optical_mass_in_electron_masses": 0.327, "unscreened_plasma_energy_eV": 1.55, "states_at_the_fermi_level_per_eV_cm3": 4.6e+21}, "rigid_bands'_change_with_spin_orbit_coupling": {"fermi_level's_depth_eV": -0.001, "optical_mass_percent": 0}}, "band_at_the_fermi_surface": {"slope_over_the_undoped_band's": 0.96, "at_each_pair_of_k_points": [0.94, 0.97], "with_only_the_seven_nearest_put_down_to_the_array": 0.93, "with_the_array's_own_slowing": 0.82, "weight_kept_percent": 80, "on_the_dopant_percent": 5.6, "mostly_in_its_shell": "s", "on_the_replaced_atom_when_undoped_percent": 0.9}}, "TASK, a meta-GGA made for band gaps": {"k_mesh": "6×6×6, through Γ", "spin": "It was run without spin.", "outcome": "Each dopant gives 1 free electron to the host's conduction band, or 5.7×10²⁰ cm⁻³.", "undoped_gap_eV": 1.574, "gap_change_eV": -0.028, "conduction_edge": {"shift_eV": -0.067, "weight_kept_percent": 97, "on_the_dopant_percent": 3.1}, "valence_edge": {"shift_eV": -0.04, "weight_kept_percent": 99, "on_the_dopant_percent": 0.6}, "free_electrons": {"with_the_dopant": {"fermi_level_above_the_conduction_edge_eV": 0.187, "fermi_level_above_the_valence_edge_eV": 1.733, "optical_mass_in_electron_masses": 0.323, "unscreened_plasma_energy_eV": 1.56}, "undoped_in_a_uniform_background": {"gap_change_eV": -0.01, "fermi_level_above_the_conduction_edge_eV": 0.205, "optical_mass_in_electron_masses": 0.31, "unscreened_plasma_energy_eV": 1.59}, "undoped_with_rigid_bands": {"fermi_level_above_the_conduction_edge_eV": 0.205, "optical_mass_in_electron_masses": 0.31, "unscreened_plasma_energy_eV": 1.59, "states_at_the_fermi_level_per_eV_cm3": 4.4e+21}}, "band_at_the_fermi_surface": {"slope_over_the_undoped_band's": 0.96, "at_each_pair_of_k_points": [0.94, 0.97], "with_only_the_seven_nearest_put_down_to_the_array": 0.94, "with_the_array's_own_slowing": 0.85, "weight_kept_percent": 83, "on_the_dopant_percent": 5.2, "mostly_in_its_shell": "s", "on_the_replaced_atom_when_undoped_percent": 0.9}, "scattering_potential_for_electrons_eV_ang3": 7.0}, "LAK, a meta-GGA made for gaps and bonding": {"k_mesh": "6×6×6, through Γ", "spin": "It was run without spin.", "outcome": "Each dopant gives 1 free electron to the host's conduction band, or 5.7×10²⁰ cm⁻³.", "undoped_gap_eV": 1.714, "gap_change_eV": -0.03, "conduction_edge": {"shift_eV": -0.067, "weight_kept_percent": 97, "on_the_dopant_percent": 3.4}, "valence_edge": {"shift_eV": -0.036, "weight_kept_percent": 99, "on_the_dopant_percent": 0.5}, "free_electrons": {"with_the_dopant": {"fermi_level_above_the_conduction_edge_eV": 0.171, "fermi_level_above_the_valence_edge_eV": 1.855, "optical_mass_in_electron_masses": 0.353, "unscreened_plasma_energy_eV": 1.49}, "undoped_in_a_uniform_background": {"gap_change_eV": -0.004, "fermi_level_above_the_conduction_edge_eV": 0.192, "optical_mass_in_electron_masses": 0.333, "unscreened_plasma_energy_eV": 1.54}, "undoped_with_rigid_bands": {"fermi_level_above_the_conduction_edge_eV": 0.193, "optical_mass_in_electron_masses": 0.333, "unscreened_plasma_energy_eV": 1.54, "states_at_the_fermi_level_per_eV_cm3": 4.7e+21}}, "band_at_the_fermi_surface": {"slope_over_the_undoped_band's": 0.94, "at_each_pair_of_k_points": [0.92, 0.96], "with_only_the_seven_nearest_put_down_to_the_array": 0.91, "with_the_array's_own_slowing": 0.81, "weight_kept_percent": 78, "on_the_dopant_percent": 6.3, "mostly_in_its_shell": "s", "on_the_replaced_atom_when_undoped_percent": 0.9}, "scattering_potential_for_electrons_eV_ang3": 5.0}, "agreement": "The methods agree on the number of free carriers. At the undoped lattice the gap narrows in HSE06, r²SCAN, TASK and LAK. Against the rigid bands', the optical mass changes by no more than 8% in HSE06, r²SCAN, TASK and LAK."}, "run_times": ["PBEsol relaxation of a doped cell in VASP, 6 runs (64 atoms): 118 to 248 s each on 8 vCPUs (AMD EPYC, Intel Xeon).", "r²SCAN relaxation of a doped cell in VASP, 2 runs (64 to 128 atoms): 385 to 418 s each on 16 vCPUs (AMD EPYC).", "r²SCAN relaxation of a doped cell in VASP (64 atoms): 787 s on 32 vCPUs (Intel Xeon).", "r²SCAN bands of the doped cell in VASP (128 atoms): 766 s on 32 vCPUs (Intel Xeon).", "r²SCAN stress of the doped cell in VASP (128 atoms): 1,515 s on 32 vCPUs (AMD EPYC).", "r²SCAN stress of the undoped cell in VASP (128 atoms): 1,725 s on 32 vCPUs (AMD EPYC).", "r²SCAN bands of the undoped cell in VASP (128 atoms): 1,141 s on 32 vCPUs (AMD EPYC).", "r²SCAN bands of the undoped cell with carriers in a uniform background in VASP (128 atoms): 1,349 s on 32 vCPUs (Intel Xeon).", "TASK bands of the doped cell in VASP (128 atoms): 1,003 s on 32 vCPUs (AMD EPYC).", "TASK bands of the undoped cell in VASP (128 atoms): 993 s on 32 vCPUs (Intel Xeon).", "TASK bands of the undoped cell with carriers in a uniform background in VASP (128 atoms): 1,060 s on 32 vCPUs (Intel Xeon).", "LAK bands of the doped cell in VASP (128 atoms): 1,143 s on 32 vCPUs (AMD EPYC).", "LAK bands of the undoped cell in VASP (128 atoms): 757 s on 32 vCPUs (AMD EPYC).", "LAK bands of the undoped cell with carriers in a uniform background in VASP (128 atoms): 1,267 s on 32 vCPUs (AMD EPYC).", "HSE06 bands of the doped cell in VASP (128 atoms): 5,860 s on 32 vCPUs (AMD EPYC).", "HSE06 bands of the undoped cell in VASP (128 atoms): 4,752 s on 32 vCPUs (Intel Xeon).", "HSE06 bands of the undoped cell with carriers in a uniform background in VASP (128 atoms): 3,966 s on 32 vCPUs (AMD EPYC)."]}